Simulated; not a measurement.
{"formula": "Mg14VSn", "space_group": "Amm2", "property": "electric field gradients and quadrupole couplings", "method": {"name": "r²SCAN", "program": "dft", "known_error": "In our tests on 74 crystals, none a known magnet or with a U, 83 quadrupole couplings lay typically 10% from the measured ones, but small ones can be far off, and in four salts with nearly degenerate d orbitals Fe's Mössbauer splittings were mostly 1.6 to 3 times too large."}, "notes": ["The gradients are for atoms at rest. Vzz is the tensor's principal value of largest size. A coupling is the size of eQVzz/h, for the isotope's tabulated quadrupole moment Q (Stone, IAEA, INDC(NDS)-0833, 2021). A site's number counts its element's sites in the structure's order.", "Spin–orbit coupling is left out, which can move the gradients at and beside Sn. In our tests it moved some heavy elements' by next to nothing, and Bi's in Bi₂Se₃ by over half.", "The remaining notes are on the crystal's structure and ground state.", "r²SCAN can give a metal moments that are too large, or that the real one lacks, and can choose the wrong order."], "caution": "Some of these results are doubtful; see the notes after them.", "structure": {"cell": {"a": 10.244, "b": 6.221, "c": 10.993}, "sites": [["Mg", "2a", 0, 0, 0.0003], ["Mg", "2a", 0, 0, 0.5], ["Mg", "4c", 0.2477, 0, 0.6661], ["Mg", "4c", 0.2523, 0, 0.1628], ["Mg", "4d", 0, 0.2495, 0.2513], ["Mg", "4e", 0.5, 0.2488, 0.2479], ["Mg", "8f", 0.2549, 0.2461, 0.9154], ["V", "2b", 0.5, 0, -0.0006], ["Sn", "2b", 0.5, 0, 0.5019]], "relaxed_in": "r²SCAN", "starting_structure": "a calculated one from the Alexandria database"}, "values": {"sites": {"Mg1": {"Vzz_1e21_V_per_m2": 0.24, "asymmetry": 0.36, "isotope": "25Mg", "quadrupole_coupling_size_MHz": 1.13, "highest_NQR_line_MHz": 0.332}, "Mg2": {"Vzz_1e21_V_per_m2": 0.06, "asymmetry": 0.96, "isotope": "25Mg", "quadrupole_coupling_size_MHz": 0.301, "highest_NQR_line_MHz": 0.08}, "Mg3": {"Vzz_1e21_V_per_m2": 0.29, "asymmetry": 0.77, "isotope": "25Mg", "quadrupole_coupling_size_MHz": 1.4, "highest_NQR_line_MHz": 0.385}, "Mg4": {"Vzz_1e21_V_per_m2": -0.3, "asymmetry": 0.19, "isotope": "25Mg", "quadrupole_coupling_size_MHz": 1.42, "highest_NQR_line_MHz": 0.424}, "Mg5": {"Vzz_1e21_V_per_m2": -0.14, "asymmetry": 0.2, "isotope": "25Mg", "quadrupole_coupling_size_MHz": 0.666, "highest_NQR_line_MHz": 0.198}, "Mg6": {"Vzz_1e21_V_per_m2": -0.87, "asymmetry": 0.59, "isotope": "25Mg", "quadrupole_coupling_size_MHz": 4.18, "highest_NQR_line_MHz": 1.18}, "Mg7": {"Vzz_1e21_V_per_m2": -0.48, "asymmetry": 0.64, "isotope": "25Mg", "quadrupole_coupling_size_MHz": 2.33, "highest_NQR_line_MHz": 0.653}, "V": {"Vzz_1e21_V_per_m2": 2.54, "asymmetry": 0.25, "Vzz_axis": "along b (towards a neighbouring Sn)", "isotope": "51V", "quadrupole_coupling_size_MHz": 3.19, "highest_NQR_line_MHz": 0.679}, "Sn": {"Vzz_1e21_V_per_m2": -6.75, "asymmetry": 0.89}}}, "ground_state": {"method": "r²SCAN", "program": "dft", "energy_above_hull_meV_per_atom": 60, "magnetic_order": "antiferromagnetic"}, "notes_on_the_results": {"notes": ["By Löwdin's projections, V's d orbitals hold 4.12 electrons, and dxy + dx²−y² − (dxz + dyz)/2 − dz² is +0.20, with z along the axis of Vzz. These counts move charge from anions to cations, so they compare only between sites with like neighbours, and to about 0.03 electron. A positive imbalance makes Vzz more positive, but uneven p orbitals, which aren't counted, often outweigh it.", "At Mg1, Mg2, Mg3, Mg4, Mg5, Mg6, Mg7 and Sn, a coarser mesh of k-points may change the gradient by up to a quarter, or by 0.04 × 10²¹ V/m² where it is small.", "The gradients are those of the magnetic state, whose order, uneven filling of the orbitals or slight distortion can give a site a gradient or an asymmetry that the structure's symmetry forbids. Where it makes a site's atoms differ, the largest is given. Vzz runs from −0.14 to −0.11 at Mg5. An NQR line leaves out the hyperfine field of that order, which would split it.", "Where the asymmetry is near 1, Vzz's sign and axis say little."]}, "run_times": {"this_property": ["r²SCAN single point with electric field gradients, 2 runs (32 atoms, spin-polarised): 57 s (80 k-points) and 1.7 min (160 k-points) on 16 vCPUs (AMD EPYC).", "r²SCAN single point (32 atoms, 324 k-points, spin-polarised): 7.0 min on 16 vCPUs (Intel Xeon).", "Together these used 2.6 vCPU-hours."]}}